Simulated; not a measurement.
{"material": "amorphous SiO₂/largely crystalline HfO₂ with an oxide layer of 75% B and 25% Ba", "family": "dipole layers between amorphous silica and largely crystalline hafnia", "design": {"dopant": "B", "codopant": "Ba", "share": 25}, "added_cations_1e14_per_cm2": {"B": 5.44, "Ba": 1.81}, "method": "Learned potentials made this structure. NEP89 quenched the two films, and PET-MAD relaxed them, and then, with every mass set to 25 u, melted the middle of the stack at 5000 K, held it at 3200 K for 4.5 ps, cooled it to 1400 K in 9 ps and then to 100 K, and relaxed it. r²SCAN at 500 eV (PAW, Γ point, dipole correction) then relaxed it for up to 12 steps, towards 0.12 eV/Å. Atoms tagged 0 stayed where the potentials put them, and those tagged 2 moved as one body. The undoped stacks' and crystalline oxides' values were calculated beforehand in the DFT code, with the same PAW files. A threshold shift is the vacuum step of a blank, which is the same stack with a layer of HfO₂, less this stack's.", "check_against_measurements": "This method missed its check: for six elements, differences between mean shifts were 0.32 V off, where 0.25 was allowed and predicting no change gives 0.44. That supports a large change's direction, and not its size. The other quantities are unchecked. No measured shift was compared for B. No measured shift was compared for Ba.", "limits": "There is no silicon channel, gate metal or fixed charge, and the layer was put at the interface by hand. The potentials have no explicit long-range electrostatics. PET-MAD's energies favour large dipoles more than r²SCAN's do, so it probably exaggerates differences between layers. The slab's free faces can set its gap. The melt's height is fixed by an assumed volume for each oxide, which the added thickness mostly repeats.", "note": "This is one small glass. Its step scatters from glass to glass by 0.6 to 1.2 V, depending on the layer, so only the mean of many is a prediction. A state's shares are as the DFT code divides it among the atoms, and another division would give other shares.", "zero_of_the_shifts": "The blank only adds HfO₂ to HfO₂, which should shift nothing, yet its vacuum step lies 0.26 ± 0.05 V from that of the stack with no layer, for an unknown cause. So the zero of these shifts is unsure by about that much, and those from the blank were mostly more negative than the measured ones.", "threshold_shift_of_all_cells_V": {"mean": -0.662, "standard_error": 0.083, "cells": 128, "mean_from_the_stack_with_no_layer": -0.397}, "r2SCAN": {"vacuum_step_hafnia_less_silica_eV": -0.988, "slab_gap_eV": 4.331, "highest_filled_state_shares": {"O": 0.94, "Si": 0.0, "Hf": 0.06, "B": 0.0, "Ba": 0.0}, "lowest_empty_state_shares": {"O": 0.42, "Si": 0.0, "Hf": 0.57, "B": 0.01, "Ba": 0.01}, "threshold_shift_V": -0.157, "largest_force_left_eV_per_angstrom": 0.07, "dopants": {"B": {"effective_coordination_number": 2.96, "oxygen_bond_angstrom": 1.369, "share_of_its_oxygens_on_Si": 0.33, "share_of_its_oxygens_on_Hf": 0.47}, "Ba": {"effective_coordination_number": 5.38, "oxygen_bond_angstrom": 2.697, "share_of_its_oxygens_on_Si": 0.46, "share_of_its_oxygens_on_Hf": 0.54}}, "Si_O_Si_bridges": 44, "oxygens_on_one_Si": 8, "O_O_bonds": 0}, "structure_from_the_learned_potentials": {"cell_angstrom": [10.5, 10.5, 29.0], "elements": "O O O O O O O O O Si O O Si Si O Si Si Si O O O O O O O Si O O O O O Si O O O O O O O O O O Si Si Si O Si O O O Si O O O Si Si O O Si Si Si O Si O Si Si O O Si O Si Si O Hf O O Hf Hf Hf O O Hf Hf O O O O Hf O O O O Hf Hf Hf Hf Hf O O O O Hf Hf O O O Hf O Hf O O O Hf Hf O O Hf O O Hf O Hf O O O Hf Hf O O O O O O Hf O O O O O O O O O O O B B Ba O O O O O Ba O O B O B B O O B", "tags": "0110111011010100010100100010011100100001110011011111110100010000010011112111221212211112112211111122211222221222112122222212122111112212221211111111111111111111111", "positions_angstrom": [[2.528, 2.356, 7.867], [2.63, 8.066, 11.01], [9.24, 10.1, 11.001], [9.384, 2.866, 5.594], [2.407, 2.157, 12.353], [2.017, 5.767, 17.913], [9.078, 9.586, 13.662], [5.701, 1.542, 8.252], [3.968, 2.342, 10.212], [1.489, 7.42, 10.038], [9.777, 0.232, 5.864], [1.197, 5.972, 10.771], [1.121, 2.605, 8.641], [9.217, 0.242, 12.495], [4.651, 5.591, 5.324], [5.046, 5.304, 8.479], [5.757, 1.38, 6.639], [9.178, 9.014, 9.796], [10.267, 6.33, 7.68], [7.995, 1.224, 12.621], [6.161, 8.542, 7.982], [0.676, 4.146, 8.484], [4.087, 9.354, 12.776], [8.3, 8.687, 6.312], [2.06, 7.514, 8.465], [2.782, 2.344, 6.248], [2.961, 0.031, 10.703], [6.246, 7.569, 5.539], [6.214, 5.723, 7.447], [7.739, 8.177, 9.908], [0.021, 8.118, 10.093], [10.342, 5.193, 11.322], [2.756, 3.814, 5.56], [6.211, 10.37, 6.165], [6.492, 2.183, 10.782], [10.495, 1.789, 7.8], [9.468, 9.701, 8.318], [2.093, 6.323, 6.155], [4.251, 1.66, 6.026], [5.166, 8.984, 10.379], [1.325, 2.013, 10.104], [10.319, 6.577, 14.734], [6.706, 8.83, 6.485], [8.045, 3.649, 6.181], [3.797, 9.235, 11.206], [6.79, 3.292, 13.265], [3.29, 5.213, 6.143], [7.846, 7.317, 14.095], [0.061, 1.131, 12.783], [5.254, 6.59, 9.522], [2.719, 1.61, 10.866], [5.585, 4.016, 9.242], [7.427, 9.282, 15.892], [0.254, 3.802, 12.091], [1.117, 7.121, 7.194], [6.566, 1.898, 12.385], [1.428, 1.684, 5.6], [7.371, 4.934, 5.352], [9.78, 4.975, 8.446], [0.925, 2.538, 12.927], [6.162, 5.963, 5.841], [6.855, 2.518, 6.204], [9.676, 9.382, 6.748], [8.59, 4.231, 7.62], [10.389, 1.69, 6.168], [6.12, 8.01, 9.489], [3.717, 4.89, 7.673], [0.492, 8.458, 6.502], [9.011, 6.214, 13.895], [9.37, 5.061, 10.008], [5.447, 2.459, 9.59], [7.647, 8.923, 14.319], [3.51, 9.112, 23.676], [3.373, 4.382, 18.203], [10.437, 2.792, 19.568], [1.796, 3.023, 17.618], [1.76, 2.711, 23.245], [1.761, 7.96, 23.243], [1.691, 6.886, 19.559], [7.012, 6.671, 23.612], [3.169, 7.035, 15.198], [3.51, 5.296, 22.145], [5.261, 7.959, 23.244], [8.356, 2.815, 17.553], [7.017, 0.28, 19.964], [3.488, 0.301, 19.966], [7.0, 5.551, 20.052], [0.014, 0.046, 22.145], [0.006, 8.124, 19.97], [4.057, 3.834, 16.343], [0.008, 3.862, 23.669], [5.259, 9.426, 21.856], [1.474, 1.728, 16.13], [1.663, 1.843, 19.514], [5.225, 6.8, 19.593], [8.779, 1.704, 19.534], [6.962, 4.247, 18.364], [8.829, 0.236, 18.113], [0.011, 6.672, 23.612], [3.512, 1.422, 23.618], [1.761, 4.176, 21.854], [7.252, 9.487, 17.868], [3.387, 9.524, 18.379], [8.763, 9.43, 21.852], [1.763, 1.449, 21.664], [8.764, 6.701, 21.658], [8.76, 2.709, 23.238], [0.012, 9.114, 23.669], [5.331, 1.435, 19.485], [7.008, 3.86, 23.665], [5.257, 1.447, 21.658], [7.012, 1.42, 23.609], [8.806, 6.8, 19.49], [10.496, 9.467, 18.529], [5.26, 6.698, 21.66], [4.788, 10.362, 14.833], [5.259, 2.71, 23.239], [8.76, 4.179, 21.85], [8.766, 1.45, 21.656], [0.01, 5.295, 22.143], [1.763, 6.698, 21.66], [7.011, 0.044, 22.143], [3.602, 8.079, 19.717], [3.511, 3.863, 23.671], [3.552, 2.792, 19.499], [7.01, 5.296, 22.143], [3.511, 0.045, 22.149], [0.006, 5.663, 19.934], [0.058, 0.322, 20.042], [1.668, 8.402, 18.028], [3.454, 5.542, 20.029], [5.277, 10.353, 18.098], [1.764, 9.424, 21.852], [8.762, 7.962, 23.24], [5.332, 0.962, 12.787], [3.51, 6.671, 23.615], [0.011, 1.421, 23.615], [5.258, 4.177, 21.849], [5.555, 2.539, 17.611], [7.011, 9.112, 23.669], [1.668, 0.431, 17.952], [1.176, 2.879, 14.489], [8.427, 5.514, 17.967], [6.994, 2.819, 19.757], [3.79, 1.532, 16.214], [3.802, 7.474, 16.168], [8.766, 2.348, 16.322], [1.484, 8.364, 13.807], [6.429, 9.402, 13.403], [5.258, 5.357, 18.148], [6.768, 7.984, 19.151], [9.989, 1.757, 16.215], [2.378, 0.07, 15.201], [0.004, 4.902, 16.631], [4.4, 8.007, 17.166], [7.972, 2.596, 15.217], [7.71, 3.551, 14.253], [8.986, 8.218, 17.975], [4.569, 2.641, 16.64], [3.709, 0.429, 15.32], [8.4, 4.744, 14.367], [9.478, 6.112, 12.327], [5.198, 10.137, 13.445]]}, "structure_after_r2SCAN": {"cell_angstrom": [10.5, 10.5, 29.0], "elements": "O O O O O O O O O Si O O Si Si O Si Si Si O O O O O O O Si O O O O O Si O O O O O O O O O O Si Si Si O Si O O O Si O O O Si Si O O Si Si Si O Si O Si Si O O Si O Si Si O Hf O O Hf Hf Hf O O Hf Hf O O O O Hf O O O O Hf Hf Hf Hf Hf O O O O Hf Hf O O O Hf O Hf O O O Hf Hf O O Hf O O Hf O Hf O O O Hf Hf O O O O O O Hf O O O O O O O O O O O B B Ba O O O O O Ba O O B O B B O O B", "tags": "0110111011010100010100100010011100100001110011011111110100010000010011112111221212211112112211111122211222221222112122222212122111112212221211111111111111111111111", "positions_angstrom": [[2.528, 2.356, 7.867], [2.615, 8.079, 10.987], [9.184, 10.126, 10.96], [9.384, 2.866, 5.594], [2.391, 2.106, 12.329], [1.87, 5.761, 17.681], [9.022, 9.596, 13.601], [5.701, 1.542, 8.252], [3.97, 2.384, 10.215], [1.479, 7.427, 10.023], [9.777, 0.232, 5.864], [1.205, 5.967, 10.721], [1.121, 2.605, 8.641], [9.168, 0.264, 12.452], [4.651, 5.591, 5.324], [5.046, 5.304, 8.479], [5.757, 1.38, 6.639], [9.166, 9.012, 9.787], [10.267, 6.33, 7.68], [7.962, 1.261, 12.611], [6.161, 8.542, 7.982], [0.676, 4.146, 8.484], [4.027, 9.406, 12.712], [8.3, 8.687, 6.312], [2.06, 7.514, 8.465], [2.782, 2.344, 6.248], [2.978, 0.038, 10.584], [6.246, 7.569, 5.539], [6.214, 5.723, 7.447], [7.743, 8.155, 9.895], [0.015, 8.129, 10.099], [10.351, 5.203, 11.282], [2.756, 3.814, 5.56], [6.211, 10.37, 6.165], [6.515, 2.148, 10.718], [10.495, 1.789, 7.8], [9.468, 9.701, 8.318], [2.093, 6.323, 6.155], [4.251, 1.66, 6.026], [5.164, 8.982, 10.354], [1.325, 2.005, 10.094], [10.203, 6.642, 14.742], [6.706, 8.83, 6.485], [8.045, 3.649, 6.181], [3.781, 9.247, 11.144], [6.717, 3.361, 13.131], [3.29, 5.213, 6.143], [7.763, 7.331, 13.925], [0.03, 1.125, 12.71], [5.25, 6.587, 9.518], [2.73, 1.604, 10.834], [5.599, 4.018, 9.225], [7.291, 9.274, 15.746], [0.247, 3.791, 11.999], [1.117, 7.121, 7.194], [6.534, 1.923, 12.326], [1.428, 1.684, 5.6], [7.371, 4.934, 5.352], [9.78, 4.975, 8.446], [0.897, 2.528, 12.839], [6.162, 5.963, 5.841], [6.855, 2.518, 6.204], [9.676, 9.382, 6.748], [8.59, 4.231, 7.62], [10.389, 1.69, 6.168], [6.123, 8.0, 9.485], [3.717, 4.89, 7.673], [0.492, 8.458, 6.502], [8.957, 6.252, 13.828], [9.35, 5.08, 9.996], [5.443, 2.466, 9.571], [7.566, 8.93, 14.192], [3.32, 9.104, 23.445], [3.217, 4.376, 17.981], [10.275, 2.776, 19.357], [1.658, 2.996, 17.424], [1.571, 2.703, 23.015], [1.572, 7.952, 23.013], [1.513, 6.876, 19.324], [6.823, 6.663, 23.382], [3.237, 7.025, 14.962], [3.32, 5.288, 21.914], [5.071, 7.951, 23.014], [8.222, 2.807, 17.385], [6.831, 0.264, 19.726], [3.29, 0.289, 19.744], [6.816, 5.538, 19.825], [-0.175, 0.038, 21.914], [-0.166, 8.112, 19.744], [3.892, 3.887, 16.097], [-0.181, 3.854, 23.438], [5.07, 9.418, 21.625], [1.351, 1.677, 15.968], [1.496, 1.825, 19.31], [5.037, 6.8, 19.365], [8.608, 1.702, 19.318], [6.78, 4.243, 18.149], [8.646, 0.232, 17.901], [-0.178, 6.664, 23.381], [3.323, 1.414, 23.387], [1.572, 4.167, 21.623], [7.058, 9.497, 17.716], [3.212, 9.512, 18.167], [8.574, 9.422, 21.621], [1.574, 1.441, 21.433], [8.575, 6.693, 21.427], [8.571, 2.701, 23.008], [-0.178, 9.105, 23.439], [5.142, 1.453, 19.263], [6.818, 3.852, 23.434], [5.068, 1.439, 21.427], [6.822, 1.412, 23.378], [8.613, 6.788, 19.265], [10.31, 9.448, 18.311], [5.071, 6.69, 21.43], [4.741, 10.369, 14.751], [5.07, 2.702, 23.008], [8.571, 4.17, 21.62], [8.577, 1.442, 21.425], [-0.179, 5.287, 21.913], [1.574, 6.689, 21.43], [6.822, 0.036, 21.912], [3.411, 8.078, 19.507], [3.321, 3.855, 23.441], [3.399, 2.783, 19.293], [6.82, 5.287, 21.913], [3.321, 0.037, 21.919], [-0.178, 5.649, 19.681], [-0.119, 0.309, 19.815], [1.492, 8.391, 17.798], [3.274, 5.532, 19.8], [5.077, 10.388, 17.875], [1.574, 9.416, 21.621], [8.573, 7.954, 23.01], [5.284, 1.007, 12.725], [3.321, 6.662, 23.385], [-0.178, 1.413, 23.385], [5.069, 4.169, 21.619], [5.383, 2.586, 17.38], [6.822, 9.103, 23.438], [1.498, 0.412, 17.744], [1.089, 2.909, 14.392], [8.221, 5.522, 17.731], [6.808, 2.808, 19.544], [3.642, 1.587, 15.976], [3.804, 7.453, 15.977], [8.648, 2.329, 16.166], [1.433, 8.308, 13.707], [6.372, 9.43, 13.261], [5.087, 5.355, 17.93], [6.585, 7.988, 18.986], [9.859, 1.718, 16.054], [2.308, -0.008, 15.08], [-0.164, 4.825, 16.516], [4.32, 7.98, 17.026], [7.87, 2.629, 15.068], [7.637, 3.597, 14.12], [8.782, 8.219, 17.79], [4.41, 2.699, 16.396], [3.623, 0.42, 15.177], [8.345, 4.776, 14.249], [9.55, 6.153, 12.303], [5.147, 10.169, 13.362]]}, "run_times": ["melt and quench of 2 cells with the learned potential PET-MAD, 64 runs (163 atoms): 2,264 to 5,945 s each on 4 vCPUs (AMD EPYC, Intel Xeon).", "r²SCAN relaxation, 128 runs (163 atoms): 100 to 1,123 s each on 16 vCPUs (AMD EPYC, Intel Xeon).", "HSE06 single point, 4 runs (163 atoms): 363 to 443 s each on 16 vCPUs (AMD EPYC)."]}